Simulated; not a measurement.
{"formula": "CaAu2GaGe", "space_group": "P4/nmm", "property": "plasma frequency and Fermi velocity", "method": {"name": "r²SCAN", "program": "The DFT code and BoltzTraP2 26.3.1", "known_error": "In our tests on 28 metals, its plasma frequencies missed the measured ones by 13% in the median and were mostly too high, most of all in the magnets Fe and FeSn, at 1.7 and 2.6 times the measured."}, "notes": ["BoltzTraP2 interpolated the bands from 654 irreducible k-points. The sums over the Fermi surface are at 300 K, without spin–orbit coupling. The plasma frequency is Drude's, unscreened. All electrons are taken to have one mean free path λ, which isn't calculated. Correlations that make electrons heavier are left out."], "structure": {"origin_choice": 2, "cell": {"a": 4.331, "c": 10.802}, "sites": [["Ca", "2c", 0.25, 0.25, 0.2432], ["Au", "2a", 0.75, 0.25, 0], ["Au", "2c", 0.25, 0.25, 0.6327], ["Ga", "2b", 0.75, 0.25, 0.5], ["Ge", "2c", 0.25, 0.25, 0.8635]], "relaxed_in": "r²SCAN", "starting_structure": "a calculated one from the Open Quantum Materials Database"}, "values": {"plasma_frequency_eV": 5.61, "rms_fermi_velocity_1e5_m_per_s": 8.02, "resistivity_times_mean_free_path_1e-16_ohm_m2": 13.1, "lowest_plasma_frequency_eV": 5.51, "highest_plasma_frequency_eV": 5.67, "resistivity_times_mean_free_path_along_best_axis_1e-16_ohm_m2": 12.2, "resistivity_times_mean_free_path_along_worst_axis_1e-16_ohm_m2": 15.3}, "ground_state": {"method": "r²SCAN", "program": "dft", "energy_above_hull_meV_per_atom": 20, "magnetic_order": "none"}, "notes_on_the_results": {"notes": ["The plasma frequency is 5.67 eV in the ab plane and 5.51 along c, with a root mean square of 5.61. On their own k-mesh, these sums have 0.38 states per eV and atom at the Fermi level.", "The resistivity times λ is 12.2 × 10⁻¹⁶ Ω m² in the ab plane and 15.3 along c, with a harmonic mean of 13.1."]}, "run_times": {"this_property": ["r²SCAN single point with band energies (10 atoms, 256 k-points, bands at 50 k-points): 23 s on 4 vCPUs (AMD EPYC).", "r²SCAN single point with band energies, 6 runs (10 atoms, 256 k-points): from 9 s (bands at 252 k-points) to 24 s (bands at 320 k-points) on 16 vCPUs (AMD EPYC), summing to 1.8 min.", "BoltzTraP2, band interpolation and Boltzmann transport, 4 runs (10 atoms, 7 bands): from 12 s (105 irreducible k-points) to 14 s (654 irreducible k-points) on 4 vCPUs (AMD EPYC), summing to 52 s.", "Together these used 34 vCPU-minutes."]}}